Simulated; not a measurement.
{"formula": "V4SnGeC2", "space_group": "P-6m2", "property": "Mössbauer parameters", "of": {"nucleus": "119Sn"}, "method": {"name": "r²SCAN", "program": "dft", "known_error": "In our tests its isomer shifts missed 27 measured ones by 0.12 mm/s on average, and its splittings were typically a quarter off, and too large for tin(II)."}, "notes": ["The parameters are for atoms at rest. Velocities are for the γ ray of 23.87 keV. The splitting has the sign of eQVzz, for the excited level's tabulated quadrupole moment Q of −132 mb (Stone, IAEA, INDC(NDS)-0833, 2021).", "The hyperfine field rests on the calculated magnetic order, leaves out its orbital and dipolar parts, and isn't given as a value. At Sb in Pd₂MnSb it was 15% too large (Phys. Rev. C 13, OSTI 7362589).", "The isomer shift is against CaSnO₃ or SnO₂, from the density at the nucleus by a straight line that is fitted to the measured shifts of 27 sites. How well it ranks similar crystals hasn't been tested.", "Spin–orbit coupling is left out, which can move the gradients at and beside Sn. In our tests it moved some heavy elements' by next to nothing, and Bi's in Bi₂Se₃ by over half.", "The gradients are those of the magnetic state, whose order, uneven filling of the orbitals or slight distortion can give a site a gradient or an asymmetry that the structure's symmetry forbids.", "The remaining notes are on the crystal's structure and ground state.", "r²SCAN puts grey tin, the reference for Sn, about 0.1 eV per atom too far below white tin, the metal (against the real difference in Mehl et al., arXiv:2010.07168). So a metal's formation energy can be about 0.1 eV too high for each Sn atom, as our fit to measured intermetallics also finds, with a wide scatter. That changes its energy above the hull only where elemental Sn is a competing phase."], "caution": "The crystal's structure or ground state is in some doubt; see the notes after the results.", "values": {"sites": {"Sn": {"isomer_shift_mm_per_s": 1.96, "quadrupole_splitting_mm_per_s": 2.18, "Vzz_1e21_V_per_m2": -26.3, "asymmetry": 0, "Vzz_axis": "along c", "contact_hyperfine_field_T": null}}}, "structure": {"cell": {"a": 3.053, "c": 12.47}, "sites": [["V", "2g", 0, 0, 0.3463], ["V", "2h", "1/3", "2/3", 0.1806], ["Sn", "1a", 0, 0, 0], ["Ge", "1d", "1/3", "2/3", 0.5], ["C", "2i", "2/3", "1/3", 0.2618]], "relaxed_in": "r²SCAN", "starting_structure": "a calculated one from the Open Quantum Materials Database"}, "ground_state": {"method": "r²SCAN", "program": "dft", "energy_above_hull_meV_per_atom": 57, "magnetic_order": "ferromagnetic", "kind_of_order_is_decided_in_this_method": false}, "notes_on_the_results": {"notes": ["At Sn the calculation gives a contact hyperfine field of −4.3 T, counted as positive along the crystal's net spin moment.", "By Löwdin's projections, Sn's valence shell holds 1.42 s and 2.89 p electrons, of which the p orbital along the axis of Vzz holds 1.22 electrons, and the two across it 0.84 each on average. These counts move charge from anions to cations, so they compare only between sites with like neighbours, and to about 0.03 electron. In our tests such counts followed large changes of a gradient, but not always those of about 10%. In a few test crystals an s electron was worth about +3.6 mm/s of shift, and a p electron −0.4.", "The remaining notes are on the crystal's structure and ground state.", "The magnetic order is undecided, since the lowest states are too close to rank with confidence. DFT often gives a metal weak moments that the real one lacks, so this one's may not be real."]}, "run_times": {"this_property": ["r²SCAN single point with electric field gradients, 2 runs (8 atoms, spin-polarised): 47 s (2,205 k-points) and 77 s (5,103 k-points) on 16 vCPUs (AMD EPYC).", "r²SCAN single point (8 atoms, 1,024 k-points, spin-polarised): 1.7 min on 4 vCPUs (AMD EPYC).", "Together these used 40 vCPU-minutes."]}}